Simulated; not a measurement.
{"step": "Cu(hfac)(cod)* + H* → Cu(cod)* + Hhfac*", "abbreviations": {"cod": "1,5-cyclooctadiene, C8H12", "Hhfac": "hexafluoroacetylacetone (enol), C5H2O2F6", "hfac": "hexafluoroacetylacetonate, C5HO2F6"}, "face": "θ-CuAl₂(001)", "about": "Part of a network of reactions for the thermal atomic layer deposition of CuAl2 on itself. The slab was cut from the crystal at rev-vdW-DF2's lattice (a = 6.044, c = 4.870 Å), and is 7.1 Å thick, with its lowest 55% of atoms held and Al outermost. In rev-vdW-DF2 it had the lowest surface energy of 29 endings of 9 low-index faces that aren't polar, each in its smallest cell, at chemical potentials midway between those of the film's equilibria with its two neighbouring solids. In rev-vdW-DF2's tests of this slab with Cl, CO and an adatom, a finer k-mesh than the energies' moved an energy of adsorption by up to 0.07 eV (5.8%), a wider cell (where the site was the same) by 0.02 eV (1.8%), and more held layers by 0.10 eV (8.0%), where the percentages are of those energies' mean size. The film is taken to be this form of the crystal, though it may grow in another, or be amorphous.", "method": "Plane-wave PAW DFT in our DFT code. rev-vdW-DF2 made the structures and vibrations, from starts that learned potentials proposed, and r²SCAN+rVV10, optB88-vdW and RPBE are single points on those structures. optB88-vdW is close kin to rev-vdW-DF2, so their agreement shows little, and RPBE has no dispersion, so it binds large fragments too weakly. A star marks what is adsorbed. Each fragment is alone in its cell on a clean face, where a film that grows is crowded and rough. Energies are electronic, with no zero-point energy unless they say so. The slab is Al80Cu30, with its lowest 60 atoms held, in a cell of 1.83 nm² by 27.5 Å, with a dipole correction. Its k-mesh is 2×2 shifted for structures and 3×3 for energies, which are extrapolated from a Gaussian smearing of 0.2 eV. Each energy had a search for lower electronic states. rev-vdW-DF2's also tested for a magnet, and the other methods have spin only where it found one. Wavenumbers are with the slab held still, so by the reduced mass the stretch of a bond to one of its atoms is too low, by up to about half where that atom is much the lighter. Reactants and products are each at their lowest found, and apart, from runs that aren't among those timed here. For a metal complex that any cycle doses, a whole silane, H2, O2, O3 and N2O, that is only among the forms in which it lands from the gas. Atoms count as bonded within 1.22 times the sum of their covalent radii plus 0.1 Å, and hollows of different stacking aren't told apart.", "search": "The learned potential PET-MAD began 64 scans, and refined the lowest. Another learned potential climbed from 32 copies of the lowest tops. A second search began from a low pose of Cu(hfac)(cod)* that DFT had relaxed. DFT tried 3 of the lowest paths, and a lower one may exist. Moves between sites and conformers are taken to be faster than the step. One calculator jumped between all these structures, which is the likely cause of any warning on its trajectory's energy.", "known_errors": ["Against 15 barriers of small molecules on Ru, Rh, Ir and NiAl, derived from measurements (three are those of functionals that match molecular beams, one of them RPBE), the mean absolute error was 0.41 eV (46% of the mean size) in rev-vdW-DF2, 0.50 (55%) in r²SCAN+rVV10, 0.35 (39%) in optB88-vdW and 0.16 (18%) in RPBE. On average rev-vdW-DF2 put the 7 from the gas 0.56 eV (77%) too low, the 5 splittings on the surface 0.29 eV (31%) too low and the 3 recombinations 0.28 eV (22%) too high. In rev-vdW-DF2, 29 differences between them of over 0.2 eV (0.87 on average) were 58% off, and 86% had the right sign. So rev-vdW-DF2 missed our pass mark (0.2 eV and 25%, with differences under 50% off and 85% right in sign). RPBE met it. Trends between faces are barely tested. No measured case had a halogen, a precursor or a large ligand, or was on Mo or a silicide.", "In all 26 whole reactions that were checked against tabulated enthalpies (of metal halides, carbonyls and RuO₄), all four methods put the way from the gaseous precursor to the film too far uphill, by a mean 1.6 to 1.9 eV a molecule (47% to 57% of the mean size). Their spread doesn't show this error, and how it's shared among the steps is unknown.", "A random 162 steps were searched again on PET-MAD alone, about three times as hard and from another seed. In rev-vdW-DF2 its top was over 0.1 eV lower (about 14% of a typical barrier) in 24, and that much higher in 11. Only 10 of the lower ones were converged saddles that lead to the products, and those were at most 0.5 eV lower.", "As a test of the program alone, VASP made r²SCAN+rVV10 single points on the same structures for 1099 steps of smaller fragments without spin. Its barriers differed from our DFT code's by a mean 0.004 eV (0.6% of their mean size), and by at most 0.03."], "outcome": "On the lowest proposed path DFT couldn't converge this step's saddle, so the barrier is only an estimate, which may be too high or too low. The top is no stationary point: DFT relaxed it with its reacting coordinates held where PET-MAD's path was highest, and with springs on any other bond within the adsorbate that was about to part. Its distances from the slab were held too, as a first relaxation slid away from that point or was otherwise unsound. ", "reaction_energy_eV": {"rev-vdW-DF2": -0.83, "r²SCAN+rVV10": -1.12, "optB88-vdW": -0.64, "RPBE": -0.67, "range": "0.48 eV, 59% of their mean size (0.48 eV without RPBE)", "signs": "agree"}, "in_rev-vdW-DF2": {"apart": {"Cu(hfac)(cod)*": "Cu to 1 Al; O to 1 Al; C to 1 Al; O to 2 Al", "H*": "H to 1 Al", "Cu(cod)*": "Cu to 4 Al and 1 Cu; C to 1 Al (×2)", "Hhfac*": "O to 2 Al; C to 2 Al; C to 1 Al (×2); O to 1 Al"}, "at_the_top": {"bonds_to_the_slab_Å": {"Cu1–Cu(s)": [2.49], "Cu1–Al(s)": [2.51, 2.51, 2.79], "O22–Al(s)": [1.87], "C26–Al(s)": [2.09], "O27–Al(s)": [1.86, 1.96], "H36–Al(s)": [1.85]}, "own_bonds_Å": {"Cu1–C2": 2.33, "Cu1–C4": 2.34, "C2–C4": 1.37, "C4–C6": 1.51, "C6–C9": 1.55, "Cu1–C12": 2.25, "C9–C12": 1.5, "Cu1–C14": 2.31, "C12–C14": 1.38, "C14–C16": 1.5, "C2–C19": 1.5, "C16–C19": 1.54, "O22–C23": 1.35, "C23–C24": 1.34, "C24–C26": 1.48, "C26–O27": 1.48, "C26–C28": 1.52, "C28–F29": 1.36, "C28–F30": 1.36, "C28–F31": 1.36, "C23–C32": 1.5, "C32–F33": 1.35, "C32–F34": 1.35, "C32–F35": 1.39}, "bader_charge_e": -3.37, "bader_charges_e": {"Cu1": -0.28, "C2": -0.1, "C4": -0.1, "C6": 0.05, "C9": 0.05, "C12": -0.11, "C14": -0.09, "C16": 0.05, "C19": 0.05, "O22": -1.24, "C23": 0.54, "C24": -0.02, "C26": -0.07, "O27": -1.4, "C28": 1.69, "F29": -0.63, "F30": -0.64, "F31": -0.67, "C32": 1.69, "F33": -0.63, "F34": -0.63, "F35": -0.65}, "work_function_eV": {"clean": 4.06, "with_it": 3.68}, "d_band_centre_of_the_bonded_atoms_when_clean_eV": -3.83, "largest_move_of_a_slab_atom_Å": 0.52, "wavenumbers_cm-1": "1039i 29 44 46 53 57 64 77 84 88 98 100 108 119 122 148 164 169 175 183 209 217 226 261 281 287 301 332 339 359 368 395 442 458 468 473 497 507 517 555 580 599 632 646 652 666 684 720 725 738 761 789 819 824 831 845 850 877 921 941 944 966 973 978 1002 1031 1051 1058 1064 1080 1084 1109 1133 1148 1165 1166 1177 1213 1223 1239 1256 1291 1300 1327 1334 1336 1360 1373 1406 1418 1438 1467 1536 1549 1651 2888 2890 2935 2953 2965 2966 2973 2982 2994 3001 3018 3057 3085"}}, "notes": ["Whatever has over nine atoms other than H is in a wider cell than the rest. Each energy is taken against its own cell's clean slab."], "run_times": ["a search for a fragment's poses with the learned potential PET-MAD (145 atoms): 3,083 s on 16 vCPUs (AMD EPYC).", "a search for a step's saddles with the learned potential PET-MAD, 2 runs (146 atoms): 4,485 to 5,030 s each on 16 vCPUs (AMD EPYC).", "rev-vdW-DF2 search for a saddle and its ends in our DFT code, with the learned potential PET-MAD choosing the steps, 3 runs (146 atoms): 6,189 to 11,445 s each on 16 vCPUs (AMD EPYC, Intel Xeon).", "rev-vdW-DF2 relaxation of a slab in our DFT code (110 atoms): 31 s on 16 vCPUs (AMD EPYC).", "rev-vdW-DF2 single point on a slab in our DFT code, with a search for lower electronic states, 3 runs (110 to 146 atoms): 26 to 393 s each on 16 vCPUs (AMD EPYC).", "r²SCAN+rVV10 single point on a slab in our DFT code, with a search for lower electronic states, 2 runs (110 to 146 atoms): 165 to 265 s each on 16 vCPUs (AMD EPYC).", "optB88-vdW single point on a slab in our DFT code, with a search for lower electronic states, 2 runs (110 to 146 atoms): 61 to 93 s each on 16 vCPUs (AMD EPYC).", "RPBE single point on a slab in our DFT code, with a search for lower electronic states, 2 runs (110 to 146 atoms): 47 to 107 s each on 16 vCPUs (AMD EPYC, Intel Xeon).", "searches for saddles and their ends with a learned potential, and not DFT (146 atoms): 27 s on one shared H100.", "rev-vdW-DF2 relaxation of a held top in our DFT code, with the learned potential PET-MAD choosing the steps, 2 runs (146 atoms): 163 to 186 s each on 16 vCPUs (AMD EPYC).", "rev-vdW-DF2 force constants of an adsorbate by finite differences in our DFT code, 6 runs (146 atoms): 862 to 2,354 s each on 16 vCPUs (AMD EPYC, Intel Xeon)."]}